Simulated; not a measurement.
{"stack_from_the_bottom_up": "NiAl(110) | about 7.5 N atoms per nm² | NiAl(110)", "subject": "The electrical resistance and the adhesion of a join that holds foreign atoms, such as an etch, a precursor or the air leaves, as at the floor of a via in a chip's wiring.", "series": ["Conductors on both sides of about 7.5 N atoms per nm² (what changes is the conductor)", "NiAl(110) | about 7.5 N atoms per nm² | another conductor (what changes is that conductor, and with it the match of the lattices)", "N between two crystals of NiAl(110) (what changes is its amount)", "About 7.5 foreign atoms per nm² between two crystals of NiAl(110) (what changes is their element)"], "method": {"structure": "Plane-wave PAW r²SCAN in our DFT code, at 0 K, with a smooth cutoff centred on 510 eV and no spin–orbit coupling. The slab has 102 atoms and 58 Å², with vacuum beyond it and a dipole correction. Its crystals share one plane lattice, at which each bulk was relaxed along the normal. Each lead's outer planes keep that bulk's spacing, and the upper ones move as one block. The rest was relaxed with 12 k-points in the plane and 0.2 eV of Gaussian smearing, without spin.", "search": "The learned potentials PET-MAD-XS and PET-MAD proposed forms, in 1,350 relaxations and short anneals. Those varied each crystal's translation and twin, the foreign atoms' places, those of a compound's unlike atoms, and the number of each lead's atoms at its face (by whole formula units), which come from or go to its bulk. The first, independent searches ended 0.00, 0.03, 0.03 and 0.04 J/m² over PET-MAD's lowest, and others went on from their forms, so a lower one may well exist. r²SCAN relaxed 13 forms, and the lowest that kept both leads' crystals whole is given. The faces, their orientation and the repeat were chosen, and the foreign atoms were kept at the join and from forming a gas's molecules, so their loss wasn't tried.", "resistance": "Landauer transmission at zero bias between two semi-infinite perfect crystals, from plane-wave PAW DFT in our DFT code, in r²SCAN, PBEsol and LAK (the meta-GGA of Lebeda, Aschebrock and Kümmel), all on one structure. The junction's potential comes from a slab of 202 atoms, with about 15 Å or more of each crystal, k-points that span 38 Å or more, a Gaussian smearing of 0.1 eV and no search for lower electronic states. Each crystal's potential comes from a bulk run of its own. The plane waves fade out smoothly around 510 eV in r²SCAN, 480 eV in PBEsol and 570 eV in LAK. The conductance per area, G, is averaged over the electrons' energies at 300 K, with the atoms at rest, and is summed over 86 inequivalent k-points in r²SCAN, on a fixed mesh of 14×12. With G₁ and G₂ the perfect crystals' ballistic conductances, the specific resistance is 1/G − (1/G₁ + 1/G₂)/2, a formula that takes the arriving electrons' directions to be randomised. 1 fΩ m² is 10⁻¹⁵ Ω m².", "adhesion": "The work of separation is the least that was found for a cut at the join, with the foreign atoms free to take any place on either face, so a fast crack may need more. The leads' atoms only relax after each such move, though that can rebuild a face. None comes from or goes to the bulk on parting, so the faces keep any vacancies of the join. The potentials relaxed 934 partings, and r²SCAN their best 6. Those came from two independent searches, whose works agreed within 0.01 J/m². They tried other places for the foreign atoms only in cuts that ran among them or within about a plane of the nearest, though then from any depth, and only relaxed the other cuts. Each half keeps the stack's plane lattice, and was shaken and relaxed by r²SCAN, with no other search for reconstructions. The energies are single points with 30 k-points and 0.15 eV of smearing, extrapolated to none, each with a search for lower electronic states, which tries other magnetic orders in r²SCAN only. PBEsol and RPBE use r²SCAN's structures, scaled evenly to their own mean volume of the two leads."}, "checks_and_errors": {"resistance": "This method missed its lab check. On sharp joins of 27 pairs of elemental metals, the main method differed from the resistances measured in cold, mostly sputtered multilayers by a factor of 1.8 on average, with 16 too high, and several off by over threefold. A magnet counted by a quarter of the sum of its two spins' resistances. Without the 4 pairs that mix most in those samples the mean factor was 1.6. Where two pairs' measurements differ by over 75%, it ordered them rightly 83% of the time. Through a layer of h-BN it was many orders of magnitude under the one measurement, whose transferred sheet may not have been in clean contact. We found no usable measurement for a conducting liner, a residue or a compound's join. As a second code, SIESTA with TBtrans repeated 88 of our smaller junctions in PBEsol, on the same structures and by the same formula. Of those, 53 had a liner or residue, and 81 were drawn at random. It gave no result on 2 more. It hadn't finished 2 more. Our DFT code's whole resistance differed from SIESTA's by a median 1.9%, and by at most 17%.", "adhesion": "Works of adhesion missed our lab check, on 12 similar pairs, nearly all with Cu. Clean cells at 0 K differed from the measurements, most of which were made hot, by 99% of their size on average (10 too high).", "our_tests_of_these_stacks": "In 12 stacks, longer leads with refined k-points moved the resistance by under 4%, but by 9% through graphene. In eight, denser k-points moved the work by under 1%. The structure is far less sure. Nearly tied forms have differed twofold in resistance. In ten such joins a repeat of 1.6 to 2 times the area, with nearly the same amount, changed the resistance by a median 11% and by up to 33%. It changed the work by a median 11% and by up to 43%, except that the weakest join's doubled. Those changes include any misses of the searches. In 12 drawn at random, a search of twice the effort from another seed ended over 0.01 J/m² lower twice and higher twice, by up to 0.09 J/m² (about 4% of a typical work). ", "limits": "A join with foreign atoms is in the lowest form that was found with the conductors' faces free to rearrange, and not as a process would leave it. Leads of one conductor are aligned or twinned, so their clean join has no ordinary grain boundary and little or no resistance, whereas two conductors' has its own. The repeat is too small for wide islands. Semilocal functionals can make an oxide or a halide conduct too well."}, "layers_in_r²SCAN": {"lower NiAl": {"crystal": "CsCl type", "surface_cells": 5, "principal_strains_in_the_plane_percent": [0.0, 0.0], "strain_along_the_normal_percent": 0.0}, "N": {"atoms": {"N": 4}, "atoms_per_nm2": 6.9, "range_of_their_heights_A": 0.95}, "upper NiAl": {"crystal": "CsCl type", "surface_cells": 5, "principal_strains_in_the_plane_percent": [0.0, 0.0], "strain_along_the_normal_percent": 0.0, "least_angle_between_its_closest_rows_and_those_of_the_crystal_below_deg": 0}, "the_conductor's_atoms_at_the_join_beyond_two_perfect_faces": -2}, "resistance": {"by_method": {"r²SCAN": {"specific_resistance_fOhm_m2": 1.23, "conductance_per_fOhm_m2": 0.4538, "perfect_crystal's_ballistic_conductance_per_fOhm_m2": 1.03, "percent_of_channels_reflected": 55.8, "change_in_the_resistance_on_every_other_k_point_percent": 2.3}, "PBEsol": {"specific_resistance_fOhm_m2": 1.2, "conductance_per_fOhm_m2": 0.4605, "perfect_crystal's_ballistic_conductance_per_fOhm_m2": 1.03, "percent_of_channels_reflected": 55.3, "change_in_the_resistance_on_every_other_k_point_percent": 2.2}, "LAK": {"specific_resistance_fOhm_m2": 1.28, "conductance_per_fOhm_m2": 0.4441, "perfect_crystal's_ballistic_conductance_per_fOhm_m2": 1.02, "percent_of_channels_reflected": 56.7, "change_in_the_resistance_on_every_other_k_point_percent": 2.6}}, "range_across_methods_as_percent_of_their_mean": 6.0, "what_it_adds_to_a_via_of_10_by_10_nm_in_r²SCAN_ohm": 12.3}, "adhesion": {"the weakest cut": {"work_of_separation_J_m2": {"r²SCAN": 2.74, "PBEsol": 2.85, "RPBE": 2.1}, "N_atoms_on_each_half": {"lower": 2, "upper": 2}, "outer_layers_of_each_relaxed_half_ending_at_its_face": {"lower": "5 Al + 5 Ni / 5 Al + 5 Ni / 5 Ni + 4 Al + 2 N", "upper": "5 Al + 5 Ni / 5 Al + 5 Ni / 5 Al + 4 Ni + 2 N"}, "work_functions_of_the_parted_faces_in_r²SCAN_eV": {"lower half": 4.6, "upper half": 4.56}}}, "other_low_forms": [{"r²SCAN_energy_over_the_given_form_J_m2": 0.039, "r²SCAN_specific_resistance_fOhm_m2": 1.51}, {"r²SCAN_energy_over_the_given_form_J_m2": 0.044, "r²SCAN_specific_resistance_fOhm_m2": 1.39}], "with_copper_for_comparison": {"Cu(111) | about 7.5 N atoms per nm² | Cu(111)": {"specific_resistance_fOhm_m2": {"r²SCAN": 1.45, "PBEsol": 1.42, "LAK": 1.49}, "work_of_separation_J_m2": {"r²SCAN": 2.31, "PBEsol": 2.48, "RPBE": 1.54}, "notes": ["On parting, 9 Cu of the leads moved by over 1 Å (up to 2.1), and the work includes whatever that rebuilding gains."]}}, "bonds_and_charges_in_r²SCAN": {"N": {"its_atoms": {"N": {"atoms": 4, "mean_bader_charge_e": -2.26}}, "their_neighbours": {"N-N": {"shortest_A": 2.69}, "N-Al": {"shortest_A": 1.85, "within_2.3_A": {"for_each_atom": 3.8, "mean_A": 1.94}}, "N-Ni": {"shortest_A": 1.89, "within_2.41_A": {"for_each_atom": 1.5, "mean_A": 1.94}}}, "the_leads'_atoms_within_its_range_of_heights": {"Al": {"atoms": 1, "mean_bader_charge_e": 2.12}}, "the_leads'_atoms_that_it_touches_beyond_that_range": {"Al": {"atoms": 10, "mean_bader_charge_e": 2.1}, "Ni": {"atoms": 6, "mean_bader_charge_e": -1.03}}}, "the leads' deeper relaxed planes": {"lower NiAl": {"Al": {"atoms": 10, "mean_bader_charge_e": 1.92}, "Ni": {"atoms": 10, "mean_bader_charge_e": -1.87}}, "upper NiAl": {"Ni": {"atoms": 10, "mean_bader_charge_e": -1.9}, "Al": {"atoms": 8, "mean_bader_charge_e": 1.95}}}, "net_bader_charge_e_per_nm2": {"N": -15.6}}, "notes": ["From the bottom up, the repeat's layers of atoms around the N are 5 Al + 5 Ni / 5 Ni + 4 Al / 2 N / 5 Al + 4 Ni + 2 N / 5 Al + 5 Ni / 5 Al + 5 Ni, with 2.0, 1.1, 1.0, 2.1 and 2.0 Å between their mean heights. The plane there that the fewest bonds between the leads' atoms cross has 75% as many as in the lower crystal, counting a bond as fading from 2.55 to 2.85 Å."], "structure": {"about": "The relaxed slab. Its first 20 atoms and its next 20 are perfect crystal, which the lower and the upper lead continue.", "cell_A": [[7.0148, 0.0, 0.0], [2.3382, 8.267, 0.0], [0.0, 0.0, 34.0]], "atoms_A": [["Al", 7.015, 2.48, 8.525], ["Al", 2.338, 5.787, 8.525], ["Al", 2.338, 0.827, 8.525], ["Al", 4.676, 4.133, 8.525], ["Al", 7.015, 7.44, 8.525], ["Ni", 4.676, 1.653, 8.525], ["Ni", 7.015, 4.96, 8.525], ["Ni", 0.0, 0.0, 8.525], ["Ni", 2.338, 3.307, 8.525], ["Ni", 4.676, 6.614, 8.525], ["Al", 5.846, 0.827, 6.5], ["Al", 1.169, 4.133, 6.5], ["Al", 3.507, 7.44, 6.5], ["Al", 3.507, 2.48, 6.5], ["Al", 5.846, 5.787, 6.5], ["Ni", 3.507, 0.0, 6.5], ["Ni", 5.846, 3.307, 6.5], ["Ni", 8.184, 6.614, 6.5], ["Ni", 1.169, 1.653, 6.5], ["Ni", 3.507, 4.96, 6.5], ["Ni", 6.029, 3.626, 22.809], ["Ni", 8.367, 6.933, 22.809], ["Ni", 1.352, 1.972, 22.809], ["Ni", 3.69, 5.279, 22.809], ["Ni", 3.69, 0.319, 22.809], ["Al", 1.352, 4.453, 22.809], ["Al", 3.69, 7.759, 22.809], ["Al", 3.69, 2.799, 22.809], ["Al", 6.029, 6.106, 22.809], ["Al", 6.029, 1.146, 22.809], ["Ni", 7.198, 5.279, 24.834], ["Ni", 0.183, 0.319, 24.834], ["Ni", 2.521, 3.626, 24.834], ["Ni", 4.859, 6.933, 24.834], ["Ni", 4.859, 1.972, 24.834], ["Al", 2.521, 6.106, 24.834], ["Al", 2.521, 1.146, 24.834], ["Al", 4.859, 4.453, 24.834], ["Al", 7.198, 7.759, 24.834], ["Al", 7.198, 2.799, 24.834], ["Al", 3.557, 7.466, 14.584], ["Al", 3.835, 2.469, 14.644], ["Al", 5.804, 5.76, 14.611], ["Al", 7.348, 7.88, 16.58], ["Al", 7.939, 4.147, 14.586], ["Ni", 8.159, 6.651, 14.547], ["Ni", 1.441, 1.685, 14.643], ["Ni", 3.182, 4.862, 14.39], ["Ni", 3.578, 0.025, 14.535], ["Ni", 6.031, 0.916, 14.662], ["Al", 2.293, 5.812, 12.485], ["Al", 2.365, 0.817, 12.566], ["Al", 4.651, 4.116, 12.562], ["Al", 7.04, 7.466, 12.57], ["Al", 6.978, 2.429, 12.7], ["Ni", 6.973, 5.003, 12.495], ["Ni", 2.36, 8.249, 12.576], ["Ni", 2.29, 3.288, 12.665], ["Ni", 4.697, 6.605, 12.541], ["Ni", 4.714, 1.619, 12.562], ["Al", 1.175, 4.114, 10.553], ["Al", 3.506, 7.452, 10.539], ["Al", 3.506, 2.486, 10.567], ["Al", 5.829, 5.79, 10.512], ["Al", 5.866, 0.826, 10.538], ["Ni", 5.857, 3.292, 10.599], ["Ni", 8.155, 6.6, 10.516], ["Ni", 1.171, 1.671, 10.597], ["Ni", 3.513, 4.965, 10.524], ["Ni", 3.526, 0.016, 10.538], ["Ni", 5.084, 7.197, 16.835], ["Ni", 7.308, 5.466, 16.854], ["Ni", 0.606, 0.26, 16.683], ["Ni", 2.166, 3.76, 16.68], ["Al", 7.026, 2.754, 16.633], ["Al", 2.594, 6.121, 16.738], ["Al", 2.736, 1.286, 16.706], ["Al", 4.826, 4.42, 16.781], ["Ni", 3.689, 0.312, 18.812], ["Ni", 6.064, 3.708, 18.882], ["Ni", 8.375, 6.954, 18.739], ["Ni", 1.355, 2.007, 18.73], ["Ni", 3.725, 5.26, 18.867], ["Al", 6.02, 1.189, 18.609], ["Al", 1.373, 4.475, 18.818], ["Al", 3.714, 7.759, 18.811], ["Al", 3.732, 2.825, 18.624], ["Al", 6.043, 6.129, 18.82], ["Ni", 4.85, 1.956, 20.696], ["Ni", 7.195, 5.265, 20.827], ["Ni", 0.154, 0.338, 20.728], ["Ni", 2.547, 3.614, 20.784], ["Ni", 4.869, 6.949, 20.81], ["Al", 7.211, 2.786, 20.798], ["Al", 2.516, 6.121, 20.805], ["Al", 2.51, 1.156, 20.783], ["Al", 4.86, 4.45, 20.835], ["Al", 7.211, 7.76, 20.792], ["N", 3.849, 2.831, 16.54], ["N", 5.994, 1.216, 16.588], ["N", 4.198, 5.868, 15.684], ["N", 6.321, 4.211, 15.639]]}, "run_times": ["r²SCAN relaxation of a bulk crystal, in our DFT code (2 atoms): 10 s on 8 vCPUs (AMD EPYC).", "r²SCAN relaxation of the bulk crystals on their common plane lattice, in our DFT code (2 atoms): 10 s on 16 vCPUs (AMD EPYC).", "search for the stack's forms with the learned potentials PET-MAD-XS and PET-MAD, 7 runs (102 to 104 atoms): 773 to 1,999 s each on 16 vCPUs (AMD EPYC).", "r²SCAN relaxation of the stack, in our DFT code, 13 runs (98 to 104 atoms): 11 to 17 s each on one H200.", "r²SCAN single point of a strained bulk crystal, in our DFT code (2 atoms): 13 s on 16 vCPUs (AMD EPYC).", "r²SCAN single point, in our DFT code, 5 runs (51 to 102 atoms): 24 to 57 s each on one H200.", "search for the weakest cut with the learned potentials PET-MAD-XS and PET-MAD, 2 runs (102 atoms): 157 to 211 s each on 16 vCPUs (AMD EPYC).", "r²SCAN relaxation of one of the parted halves, in our DFT code, 12 runs (40 to 62 atoms): 7 to 9 s each on one H200.", "PBEsol relaxation of a bulk crystal, in our DFT code (2 atoms): 7 s on 16 vCPUs (AMD EPYC).", "PBEsol single point, in our DFT code, 3 runs (51 to 102 atoms): 13 to 20 s each on one H200.", "RPBE relaxation of a bulk crystal, in our DFT code (2 atoms): 10 s on 16 vCPUs (AMD EPYC).", "RPBE single point, in our DFT code, 3 runs (51 to 102 atoms): 13 to 21 s each on one H200.", "r²SCAN transmission in our DFT code, 3 runs (202 atoms): 75 to 111 s each on one H200.", "PBEsol transmission in our DFT code (202 atoms): 72 s on one H200.", "LAK transmission in our DFT code (202 atoms): 95 s on one H200."]}